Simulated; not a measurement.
{"material": "amorphous Hf₉₀Nb₁₀ oxide", "nominal_atomic_percent": {"Hf": 29.51, "Nb": 3.28, "O": 67.21}, "how_its_cells_were_made": "The learned potential PET-MAD-S 1.6 cooled 6 melts of about 100 atoms (starting temperature 4100 to 4400 K) at 91 to 96 K/ps, with its pressure corrected to DFT's, to 45% of their starting temperature, and then to 300 K in a few ps. VASP, in r²SCAN+rVV10 without spin, then relaxed each glass's atoms and volume at 0 K. Springs kept the hot anions from pairing. So fast a quench leaves more disorder than a real glass has, and the composition may really crystallise or unmix.", "cells": 6, "density": {"method": "The volume that VASP's r²SCAN+rVV10 gave after the learned potential's quench.", "known_error": "It was 4% from the measured density (root mean square) in 45 oxide glasses and dense films.", "g_per_cm3": 9.15}, "thermal_conductivity": {"method": "Calculated by the harmonic theory of Allen and Feldman, in r²SCAN+rVV10 without spin, by our plane-wave PAW DFT code. That relaxed each cell's atoms again at its volume, to 0.003 eV/Å, and found its force constants by perturbation theory, at 500 eV and Γ. They were interpolated to 4×4×4 wavevectors, with the long-ranged forces of the Born charges. A mode's diffusivity sums its couplings to the others by the heat flux, and we gave that sum's delta function a Gaussian's standard deviation of 1.1 to 1.2 meV, which is four spacings of the lower half of the modes. The modes have Bose–Einstein statistics, and the structure is frozen at every temperature. Anharmonicity, the long free paths of sound waves, any electrons' heat and a film's interfaces are left out.", "known_error": "It usually reads low, and it failed its check on films. For about 55 bulk oxide glasses at room temperature, it gave a median 0.8 of the measured value, and 0.65 to 1.1 for eight in ten. About a quarter of those were measured as diffusivities, which we multiplied by our own heat capacities. For 19 oxide and nitride films the median was 0.8 too, but that range was 0.5 to 1.6, and it predicted the changes between one laboratory's films no better than assuming none. In–Zn and In–Ga–Zn oxides read 0.45 to 0.75, and no oxide of Hf or Zr could be checked. Other temperatures are nearly unchecked, and the cold values can be much lower still, as Si₃N₄'s was at 100 K.", "numerical_tests": "In tests on three to fourteen oxide cells each, other k-points, a higher cutoff or HSE06 moved the value at 300 K by under 2%. Twice the atoms moved Al₂O₃'s by 2%, and SiO₂'s by −1 ± 8%. VASP's force constants, with our own sum, agreed within 3% in two cells.", "cautions": ["Some of these results are doubtful; see the notes after them."], "at_300_k_w_per_m_k": 0.879, "its_standard_error_over_the_cells": 0.007, "by_cell_at_300_k_w_per_m_k": {"1": 0.88, "2": 0.852, "3": 0.877, "4": 0.904, "5": 0.885, "6": 0.877}, "thermal_diffusivity_at_300_k_mm2_per_s": 0.339, "by_temperature_w_per_m_k": {"100 K": 0.422, "150 K": 0.587, "200 K": 0.716, "250 K": 0.81, "300 K": 0.879, "400 K": 0.966, "500 K": 1.01, "600 K": 1.04}, "notes_on_the_results": {"cautions": ["In cell 1, the Bragg reflections are near or over our limit for a glass, so there may be some crystalline order."]}}, "minimum_thermal_conductivity": {"method": "Cahill and Pohl's formula, for comparison, with the speeds of sound from Voigt's averages of VASP's r²SCAN+rVV10 elastic constants. For those a learned potential proposed how the ions follow a strain.", "known_error": "For about 75 oxides and nitrides, the value at 300 K was a median 1.0 times the measured one, and 0.7 to 1.6 for eight in ten. Such cells' Young's moduli average about a fifth under the measured ones, so the speeds are probably a tenth low.", "longitudinal_and_transverse_speeds_km_per_s": [4.76, 2.46], "at_300_k_w_per_m_k": 0.92, "at_high_temperature_w_per_m_k": 1.0}, "thermodynamics": {"method": "Our harmonic sums over the same r²SCAN+rVV10 modes of our DFT code, at constant volume.", "known_error": "They weren't checked against measurements. They leave out anharmonicity, expansion, the glass transition and the configurational entropy.", "heat_capacity_j_per_g_k": {"100 K": 0.118, "150 K": 0.177, "200 K": 0.223, "250 K": 0.258, "300 K": 0.283, "400 K": 0.316, "500 K": 0.335, "600 K": 0.346}, "vibrational_entropy_at_300_k_j_per_k_and_mole_of_atoms": 20.1, "zero_point_energy_mev_per_atom": 68.3}, "vibrations": {"method": "Our sums over the same harmonic r²SCAN+rVV10 modes and Allen–Feldman diffusivities of our DFT code, with the cells pooled. A participation ratio is 1 where all atoms share a mode's energy equally.", "known_error": "They weren't checked against measurements. In four cells of various glasses, VASP's wavenumbers agreed within about 5 cm⁻¹ (root mean square). So small a cell describes the lowest band poorly, and overstates a localised mode's participation ratio.", "columns": ["per cent of the modes", "their mean diffusivity in mm²/s", "per cent of the conductivity at 300 K", "their mean participation ratio at Γ", "per cent of the infrared intensity at Γ, by the Born charges of every cell"], "by_wavenumber_per_cm": {"0 to 50": [1.8, 0.819, 5.9, 0.18, 0.2], "50 to 100": [8.0, 0.466, 14.3, 0.24, 0.8], "100 to 150": [10.1, 0.382, 14.6, 0.26, 1.5], "150 to 200": [8.8, 0.34, 11.1, 0.32, 3.0], "200 to 250": [8.3, 0.257, 7.5, 0.36, 6.7], "250 to 300": [6.9, 0.265, 6.2, 0.36, 11.3], "300 to 350": [6.6, 0.305, 6.5, 0.35, 15.8], "350 to 400": [6.6, 0.326, 6.5, 0.35, 12.9], "400 to 450": [7.0, 0.327, 6.4, 0.35, 12.3], "450 to 500": [7.0, 0.306, 5.6, 0.34, 9.7], "500 to 550": [6.6, 0.302, 4.8, 0.31, 8.4], "550 to 600": [5.7, 0.298, 3.7, 0.3, 5.8], "600 to 650": [4.4, 0.287, 2.5, 0.29, 3.5], "650 to 700": [3.1, 0.325, 1.8, 0.28, 2.2], "700 to 750": [3.6, 0.297, 1.6, 0.27, 2.1], "750 to 800": [3.1, 0.212, 0.9, 0.18, 1.4], "800 to 850": [1.5, 0.114, 0.2, 0.1, 1.3], "850 to 900": [0.8, 0.079, 0.1, 0.04, 1.0], "900 to 950": [0.1, 0.025, 0.0, 0.02, 0.1]}}, "dielectric_response": {"method": "Perturbation theory in r²SCAN+rVV10 by our DFT code, on a shifted 2×2×2 mesh, with the ions' part from the harmonic modes at Γ. One soft mode can dominate that part in a cell, so these are medians over every cell.", "known_error": "These weren't themselves checked against measurements. In 356 oxide cells both constants were a median 2% above those of a method in VASP, whose static constant erred by about 25% against measured oxides. That one was 1.6 to 1.8 times too high for five of nine films with much La or Zr, and only 0.4 to 0.6 of the four highest measured constants, those of Nb₂O₅, SrTa₂O₆, LaLuO₃ and a bismuth borate.", "electronic_dielectric_constant": 4.59, "static_dielectric_constant": 22.6, "mean_born_charges_e": {"Hf": 5.07, "Nb": 5.86, "O": -2.52}}, "run_times": ["r²SCAN+rVV10 relaxation, perturbation theory with a field and Allen–Feldman sums in our DFT code, 6 runs (97 to 101 atoms): 718 to 898 s each on 16 vCPUs (AMD EPYC)."]}